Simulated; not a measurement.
{"series": "Guests making the same hops into vacancies of amorphous ZrB₂, in which only the guest changes", "guest": "Be", "host": "amorphous ZrB₂", "what": "One Be atom on a site of Zr, hopping into a vacancy of that site's element beside it. A real glass needn't diffuse by vacancies, which can close up, above all when it's warm.", "method": "Plane-wave PAW DFT in our DFT code, in neutral cells at the host's own lattice, with a Gaussian smearing of 0.1 eV and no vibrational terms. r²SCAN relaxed the atoms to about 0.025 eV/Å, and ran climbing-image elastic bands to 0.06, at the one k-point (¼, ¼, ¼) and without the program's default test that a top has only one unstable direction. Its energies are single points with a search for lower electronic states, on a shifted 2×2×2 mesh, with a smooth cutoff centred on 510 eV, and are extrapolated to no smearing. PBEsol and RPBE have the same structures, scaled to the host's volume in that functional, with no relaxation or search of their own, so a very low barrier can come out negative. They start from r²SCAN's state, or for a foreign guest from V to Ni afresh, with a moment on it.", "search": "The learned potential PET-MAD-S 1.6 tried 24 random vacancies, each with up to three of its nearest like atoms. 23 stayed open at both ends of a hop with a barrier, and each took its easiest such hop. r²SCAN ran 12 of them for the host's own atom, and these are among those that it confirmed. So they aren't a fair sample of all its sites, and probably favour that atom over a guest. A guest starts from that atom's band. The potential also relaxed three bowed paths for it, and r²SCAN ran the lowest that went another way, if that was about as low. Other neighbours' hops, and the vacancy's way back round the guest, weren't tried.", "definitions": "The substitution energy is that of exchanging a host atom for the guest, with both elements as reservoirs. It and the binding count from any lower state to which the host relaxed once its atom was put back (host_settled_by_eV). A vacancy's formation energy is against its own element too. The binding is positive where the guest makes the vacancy cheaper to form. The barrier is the path's top over its start. The activation over the host's own atom is the guest's barrier, less that atom's on the same hop and less the binding. An element's reference is its crystal, relaxed in each functional: hexagonal close-packed Be; hexagonal close-packed Zr. A rate is (kT/h) exp(−barrier/kT), with that prefactor assumed, for a guest that is already at the start. It ignores the hop back, and so is no rate of diffusion. Neighbours lie within 0.45 Å of the sum of the two covalent radii. Charges and volumes are Bader's, and are null where the program warned of unstable basins at or beside the guest, and for Be, whose charges proved erratic. Moments are Hirshfeld's, and in a host that is otherwise no magnet a small one on the cell alone may be an artefact. atoms_near lists those within 3.6 Å of the guest, by their x, y and z from it in Å. band is at the one k-point, and gives each image's distance of the guest from its start in Å, and its energy in eV. Of the other bands, an unfinished one was usually stopped as too high, so its top is no saddle, and one to no well ends under 0.05 eV below its top. band's_warnings are the program's own codes. estimated_change_at_a_relaxed_volume_eV comes from the pressures and the bulk modulus, and isn't included in any value.", "lab_check": "This sort of host hasn't been checked. In metallic glasses, changes between guests in the main method's mean activation over the host's own atom missed those in measured activation energies of diffusion by 105% of their size.", "known_errors": "Sites differ, and one guest's barriers in one host scatter by a median 60% of their mean. A missed path leaves a barrier too high. Twice as many bowed paths from another seed moved 48 barriers by a mean of 0.000 eV (0.0% of their mean size). Going from the one k-point to the mesh moved 1309 barriers of voids and vacancies by a mean of 0.05 eV (5% of their mean size), and a 3×3×3 mesh then moved 16 voids' barriers by a mean of 0.02 eV (1% of their mean size). VASP's r²SCAN, on the same structures, differed from 23 barriers by a mean of 0.005 eV (0.5% of their mean size). The test of a top's order left 13 voids' barriers unchanged, 12 of them in metallic glasses. Three more, in trial cells of nitrides, gave no comparison, as the repeat found a lower start. No larger cell was tried.", "the_host": {"cells": "3 periodic cells with no surface, chosen from four or five for a low energy and no strong Bragg peak, though so small a cell can be partly ordered or demixed. Learned potentials quenched them from the melt (NEP89, under 1 GPa, at about 9 and 40 K/ps). The learned PET-MAD-S 1.6 annealed each briefly and kept whichever of 600 or more local disturbances, swaps of unlike atoms among them, lowered it, and r²SCAN relaxed it to about zero stress. Such a glass can still settle further, and a deposited film can be more porous, less pure or crystalline.", "atoms_in_a_cell": {"B": 80, "Zr": 40}, "in_r²SCAN_without_spin": {"density_g_cm3": 5.58, "one_cell's_rough_bulk_modulus_GPa": 190, "states_at_the_Fermi_level_per_eV_and_atom": 0.25, "mean_Bader_charges_e": {"B": -0.79, "Zr": 1.57}}}, "over_the_hops": {"on_Zr_sites": {"substitution_energy_eV": {"count": 4, "mean": {"r²SCAN": 2.7, "PBEsol": 2.77, "RPBE": 2.53}, "r²SCAN's_range": [2.0, 3.41], "r²SCAN's_standard_error": 0.29, "methods'_agreement_beyond_0.05_eV": {"on_each_member's_sign": {"agree": 4, "disagree": 0}, "on_each_pair's_order": {"agree": 6, "disagree": 0}}}, "binding_to_the_vacancy_eV": {"count": 3, "mean": {"r²SCAN": 0.19, "PBEsol": 0.18, "RPBE": 0.17}, "r²SCAN's_range": [0.05, 0.38], "r²SCAN's_standard_error": 0.1, "methods'_agreement_beyond_0.05_eV": {"on_each_member's_sign": {"agree": 2, "disagree": 0, "too_close_to_tell": 1}, "on_each_pair's_order": {"agree": 0, "disagree": 1, "too_close_to_tell": 2}}}, "barrier_eV": {"count": 4, "mean": {"r²SCAN": 0.59, "PBEsol": 0.61, "RPBE": 0.6}, "r²SCAN's_range": [0.25, 1.16], "r²SCAN's_standard_error": 0.2, "methods'_agreement_beyond_0.05_eV": {"on_each_member's_sign": {"agree": 4, "disagree": 0}, "on_each_pair's_order": {"agree": 5, "disagree": 0, "too_close_to_tell": 1}}}, "activation_over_the_host's_own_atom_eV": {"count": 3, "mean": {"r²SCAN": -1.24, "PBEsol": -1.36, "RPBE": -1.23}, "r²SCAN's_range": [-1.47, -1.0], "r²SCAN's_standard_error": 0.14, "methods'_agreement_beyond_0.05_eV": {"on_each_member's_sign": {"agree": 3, "disagree": 0}, "on_each_pair's_order": {"agree": 2, "disagree": 1}}}}}, "hops": [{"hop": 1, "cell": 1, "between_sites_of": "Zr", "barrier_eV": {"r²SCAN": 0.25, "PBEsol": 0.22, "RPBE": 0.23}, "end_over_start_eV": {"r²SCAN": -0.59, "PBEsol": -0.54, "RPBE": -0.54}, "substitution_energy_eV": {"r²SCAN": 2.74, "PBEsol": 2.83, "RPBE": 2.54}, "binding_to_the_vacancy_eV": {"r²SCAN": 0.16, "PBEsol": 0.14, "RPBE": 0.13}, "activation_over_the_host's_own_atom_eV": {"r²SCAN": -1.0, "PBEsol": -1.12, "RPBE": -1.02}, "barrier_of_the_host's_own_atom_eV": {"r²SCAN": 1.09, "PBEsol": 1.2, "RPBE": 1.11}, "vacancy's_formation_energy_with_no_guest_eV": {"r²SCAN": 4.15, "PBEsol": 4.43, "RPBE": 3.87}, "log10_of_the_hop's_rate_per_s": {"100 °C": {"r²SCAN": 9.5, "PBEsol": 9.9, "RPBE": 9.8, "spread": 0.4}, "400 °C": {"r²SCAN": 11.3, "PBEsol": 11.5, "RPBE": 11.4, "spread": 0.2}}, "in_r²SCAN": {"with_no_vacancy": {"distance_from_the_site_Å": 1.0, "neighbours": {"B": {"count": 5, "shortest_Å": 1.92, "mean_Å": 2.06}, "Zr": {"count": 4, "shortest_Å": 2.66, "mean_Å": 2.82}}, "charge_e": null, "moment_μB": 0.0}, "at_the_start": {"neighbours": {"B": {"count": 5, "shortest_Å": 1.91, "mean_Å": 2.09}, "Zr": {"count": 3, "shortest_Å": 2.7, "mean_Å": 2.84}}, "charge_e": null, "moment_μB": 0.0, "atoms_near": "B 1.33 0.85 -1.07; B 1.82 -0.66 -0.25; B 0.71 -1.97 -0.34; B -0.99 -1.77 -0.83; B -1.68 -0.24 -1.47; Zr 0.52 -0.74 -2.54; B 0.49 1.13 2.52; Zr 0.95 -1.38 2.28; Zr 2.42 1.42 1.02; B -2.72 -1.13 -0.52; B -0.47 -2.98 0.53; Zr -0.32 2.96 1.14; B 1.89 2.39 -1.20; B 1.47 1.56 -2.65; B 3.42 -0.98 0.37"}, "at_the_top": {"neighbours": {"B": {"count": 2, "shortest_Å": 1.93, "mean_Å": 2.01}, "Zr": {"count": 3, "shortest_Å": 2.84, "mean_Å": 2.93}}, "charge_e": null, "moment_μB": 0.0, "atoms_near": "B 1.67 0.22 -0.93; B -1.37 -0.93 -1.30; B 2.09 -1.28 -0.08; B -1.93 1.51 0.56; B -0.66 -2.44 -0.71; Zr 0.81 -1.36 -2.36; B 1.04 -2.64 -0.19; Zr -0.11 2.51 1.48; B 0.82 0.56 2.75; Zr 2.69 0.83 1.15; B 2.27 1.76 -1.09; B -2.41 -1.94 -0.36; B 1.79 0.92 -2.51; Zr 1.23 -1.97 2.40; B -1.66 2.88 -0.43; B -1.45 -0.34 -3.01; B -2.98 1.60 -0.66; B 1.71 3.07 -0.14"}, "moving_most_across_the_top": "the guest", "at_the_end": {"neighbours": {"B": {"count": 5, "shortest_Å": 1.98, "mean_Å": 2.03}, "Zr": {"count": 3, "shortest_Å": 2.78, "mean_Å": 2.93}}, "charge_e": null, "moment_μB": 0.0}, "jump_Å": 3.05, "neighbours_left_behind": 7, "other_atoms_that_moved_over_1_Å": [], "band": [[0.0, 0.0], [0.1, 0.06], [0.8, 0.33], [1.6, 0.28], [2.5, -0.05], [3.0, -0.41], [3.0, -0.62]], "other_bands'_tops_eV": ["0.33"], "moved_with_spin": false, "rise_in_the_cell's_pressure_from_start_to_top_GPa": -0.02, "estimated_change_at_a_relaxed_volume_eV": {"barrier": 0.0}}, "notes_on_the_results": {"doubts": ["At the end, a host atom lies over 1 Å from its place in the hop of the host's own atom."]}}, {"hop": 2, "cell": 1, "between_sites_of": "Zr", "barrier_eV": {"r²SCAN": 0.5, "PBEsol": 0.58, "RPBE": 0.56}, "end_over_start_eV": {"r²SCAN": 0.43, "PBEsol": 0.54, "RPBE": 0.5}, "substitution_energy_eV": {"r²SCAN": 3.41, "PBEsol": 3.67, "RPBE": 3.25}, "binding_to_the_vacancy_eV": {"r²SCAN": 0.05, "PBEsol": 0.2, "RPBE": 0.1}, "activation_over_the_host's_own_atom_eV": {"r²SCAN": -1.25, "PBEsol": -1.57, "RPBE": -1.26}, "barrier_of_the_host's_own_atom_eV": {"r²SCAN": 1.7, "PBEsol": 1.94, "RPBE": 1.72}, "vacancy's_formation_energy_with_no_guest_eV": {"r²SCAN": 3.8, "PBEsol": 4.2, "RPBE": 3.57}, "log10_of_the_hop's_rate_per_s": {"100 °C": {"r²SCAN": 6.1, "PBEsol": 5.1, "RPBE": 5.4, "spread": 1.0}, "400 °C": {"r²SCAN": 9.4, "PBEsol": 8.8, "RPBE": 9.0, "spread": 0.6}}, "in_r²SCAN": {"with_no_vacancy": {"distance_from_the_site_Å": 0.9, "neighbours": {"B": {"count": 4, "shortest_Å": 1.91, "mean_Å": 2.01}, "Zr": {"count": 5, "shortest_Å": 2.73, "mean_Å": 2.97}}, "charge_e": null, "moment_μB": 0.0}, "at_the_start": {"neighbours": {"B": {"count": 4, "shortest_Å": 1.94, "mean_Å": 2.03}, "Zr": {"count": 5, "shortest_Å": 2.74, "mean_Å": 2.95}}, "charge_e": null, "moment_μB": 0.0, "atoms_near": "B -0.97 -0.47 -1.62; B 0.01 1.13 -1.69; B -1.83 -0.95 -0.04; B -1.58 0.14 1.33; Zr -2.21 1.51 -0.60; B 0.16 2.66 -0.74; Zr -0.26 2.25 1.81; Zr 2.37 1.65 -0.59; B -0.93 -0.27 2.82; B 2.19 1.20 1.70; Zr 1.51 -0.74 -2.51; Zr -0.43 -2.92 -1.05; Zr -1.20 -2.51 1.86; B 1.34 -2.17 2.28; B 1.21 -3.09 0.89; B 0.85 -0.96 3.29; B 1.61 0.68 3.08; B -0.76 2.69 -2.25"}, "at_the_top": {"neighbours": {"B": {"count": 4, "shortest_Å": 1.98, "mean_Å": 2.05}, "Zr": {"count": 2, "shortest_Å": 2.72, "mean_Å": 2.86}}, "charge_e": null, "moment_μB": 0.0, "atoms_near": "B 1.20 -1.06 -1.16; B -0.54 -1.05 -1.64; B 1.76 -0.96 0.59; B -1.96 -0.69 0.38; B -1.09 2.40 -0.09; B 0.84 -1.32 2.20; Zr -0.29 -2.71 0.06; Zr 0.76 0.71 -2.82; B -2.74 0.47 1.44; B -2.48 -1.71 -0.91; B -0.21 2.81 1.40; B 0.33 3.16 -0.33; B -1.92 2.29 1.24; Zr 3.13 0.93 -0.83; B 1.47 2.80 -1.49; Zr 2.43 0.62 2.47; B -2.59 -2.31 0.70; Zr -1.60 -1.59 2.74; B 0.38 -0.28 3.53; B -0.94 -1.14 -3.26"}, "moving_most_across_the_top": "B, 2.6 Å from the guest", "at_the_end": {"neighbours": {"B": {"count": 4, "shortest_Å": 1.96, "mean_Å": 2.02}, "Zr": {"count": 2, "shortest_Å": 2.6, "mean_Å": 2.88}}, "charge_e": null, "moment_μB": 0.0}, "jump_Å": 4.38, "neighbours_left_behind": 9, "other_atoms_that_moved_over_1_Å": [], "band": [[0.0, 0.0], [0.8, 0.35], [1.6, 0.15], [2.0, -0.03], [3.0, 0.29], [3.9, 0.38], [4.2, 0.56], [4.4, 0.45]], "band's_warnings": ["neb_end_point"], "moved_with_spin": false, "rise_in_the_cell's_pressure_from_start_to_top_GPa": -0.15, "estimated_change_at_a_relaxed_volume_eV": {"barrier": 0.0}}}, {"hop": 3, "cell": 2, "between_sites_of": "Zr", "doubts": ["At the start, the guest lies over 1 Å from its place in the hop of the host's own atom.", "Some of these results are doubtful; see the notes after them."], "barrier_eV": {"r²SCAN": 0.45, "PBEsol": 0.49, "RPBE": 0.46}, "end_over_start_eV": {"r²SCAN": 0.36, "PBEsol": 0.38, "RPBE": 0.36}, "substitution_energy_eV": {"r²SCAN": 2.65, "PBEsol": 2.57, "RPBE": 2.46}, "binding_to_the_vacancy_eV": {"r²SCAN": 0.38, "PBEsol": 0.19, "RPBE": 0.28}, "activation_over_the_host's_own_atom_eV": {"r²SCAN": -1.47, "PBEsol": -1.41, "RPBE": -1.4}, "barrier_of_the_host's_own_atom_eV": {"r²SCAN": 1.54, "PBEsol": 1.71, "RPBE": 1.58}, "vacancy's_formation_energy_with_no_guest_eV": {"r²SCAN": 5.12, "PBEsol": 5.4, "RPBE": 4.78}, "log10_of_the_hop's_rate_per_s": {"100 °C": {"r²SCAN": 6.7, "PBEsol": 6.3, "RPBE": 6.7, "spread": 0.4}, "400 °C": {"r²SCAN": 9.7, "PBEsol": 9.5, "RPBE": 9.7, "spread": 0.2}}, "in_r²SCAN": {"with_no_vacancy": {"distance_from_the_site_Å": 0.7, "neighbours": {"B": {"count": 3, "shortest_Å": 2.04, "mean_Å": 2.1}, "Zr": {"count": 4, "shortest_Å": 2.74, "mean_Å": 2.89}}, "charge_e": null, "moment_μB": 0.0}, "at_the_start": {"neighbours": {"B": {"count": 4, "shortest_Å": 1.97, "mean_Å": 2.02}, "Zr": {"count": 2, "shortest_Å": 2.83, "mean_Å": 2.9}}, "charge_e": null, "moment_μB": 0.0, "atoms_near": "B -0.69 -1.71 -0.71; B 1.19 0.31 -1.59; B 0.52 0.98 1.69; B -1.60 -1.15 0.70; B 0.40 1.76 -2.13; Zr 2.08 1.90 0.13; B -0.34 2.43 1.48; B -2.92 -0.07 0.19; Zr -1.83 0.69 2.25; B 2.18 0.53 2.19; B 2.92 -0.06 -1.18; Zr -0.71 -0.72 -3.03; B 0.52 -3.01 -1.12; B -1.41 -1.77 2.38"}, "at_the_top": {"neighbours": {"B": {"count": 2, "shortest_Å": 1.83, "mean_Å": 1.85}, "Zr": {"count": 3, "shortest_Å": 2.91, "mean_Å": 3.01}}, "charge_e": null, "moment_μB": 0.0, "atoms_near": "B 0.50 1.10 -1.37; B -1.56 -0.99 -0.26; B -0.25 -2.18 -0.66; B 2.16 0.71 -0.78; B -2.42 -0.42 1.15; B -0.23 1.71 2.13; Zr -1.44 0.05 -2.53; B 2.79 -0.89 -0.42; Zr 1.30 2.68 0.53; Zr 1.45 -1.00 -2.55; B -0.27 2.57 -1.79; B 1.41 1.28 2.61; B -1.88 -2.31 -1.31; B 0.24 -3.40 0.50; B -0.52 -2.56 -2.42"}, "moving_most_across_the_top": "the guest", "at_the_end": {"neighbours": {"B": {"count": 4, "shortest_Å": 1.86, "mean_Å": 1.99}, "Zr": {"count": 2, "shortest_Å": 2.71, "mean_Å": 2.87}}, "charge_e": null, "moment_μB": 0.0}, "jump_Å": 1.77, "neighbours_left_behind": 4, "other_atoms_that_moved_over_1_Å": [], "band": [[0.0, 0.0], [0.2, 0.05], [0.6, 0.25], [0.9, 0.45], [1.2, 0.53], [1.5, 0.47], [1.8, 0.43]], "other_bands'_tops_eV": ["0.53"], "moved_with_spin": false, "rise_in_the_cell's_pressure_from_start_to_top_GPa": 0.25, "estimated_change_at_a_relaxed_volume_eV": {"barrier": 0.02}}, "notes_on_the_results": {"doubts": ["At the end, the guest lies over 1 Å from its place in the hop of the host's own atom."]}}, {"hop": 4, "cell": 3, "between_sites_of": "Zr", "no_binding": "The guest's places with and without the vacancy are 1.3 Å apart, so the difference between two sites might count as binding.", "doubts": ["Some of these results are doubtful; see the notes after them."], "barrier_eV": {"r²SCAN": 1.16, "PBEsol": 1.16, "RPBE": 1.16}, "end_over_start_eV": {"r²SCAN": 0.01, "PBEsol": 0.05, "RPBE": 0.0}, "substitution_energy_eV": {"r²SCAN": 2.0, "PBEsol": 2.02, "RPBE": 1.85}, "barrier_of_the_host's_own_atom_eV": {"r²SCAN": 0.85, "PBEsol": 0.74, "RPBE": 0.92}, "vacancy's_formation_energy_with_no_guest_eV": {"r²SCAN": 3.72, "PBEsol": 4.1, "RPBE": 3.45}, "log10_of_the_hop's_rate_per_s": {"100 °C": {"r²SCAN": -2.7, "PBEsol": -2.7, "RPBE": -2.8, "spread": 0.1}, "400 °C": {"r²SCAN": 4.5, "PBEsol": 4.5, "RPBE": 4.4, "spread": 0.1}}, "in_r²SCAN": {"with_no_vacancy": {"distance_from_the_site_Å": 0.8, "neighbours": {"B": {"count": 4, "shortest_Å": 1.94, "mean_Å": 2.05}, "Zr": {"count": 2, "shortest_Å": 2.67, "mean_Å": 2.77}}, "charge_e": null, "moment_μB": 0.0}, "at_the_start": {"neighbours": {"B": {"count": 3, "shortest_Å": 1.98, "mean_Å": 2.06}, "Zr": {"count": 2, "shortest_Å": 2.68, "mean_Å": 2.89}}, "charge_e": null, "moment_μB": 0.0, "atoms_near": "B -0.32 0.04 1.96; B 1.16 0.42 -1.62; B -0.23 -0.49 -2.10; B 2.25 0.50 -0.37; B -1.80 0.70 1.36; B 0.45 -1.63 1.68; Zr 1.48 -2.01 -1.00; B -0.39 -2.58 0.62; B -1.86 0.11 -1.96; Zr 2.29 0.05 2.08; B -3.17 -0.25 0.73; Zr -0.49 2.08 -2.50; Zr -1.63 -2.46 -1.47; B 2.89 -0.01 -1.97; B 0.25 0.13 3.50"}, "at_the_top": {"neighbours": {"B": {"count": 3, "shortest_Å": 1.91, "mean_Å": 2.05}, "Zr": {"count": 2, "shortest_Å": 2.76, "mean_Å": 2.93}}, "charge_e": null, "moment_μB": 0.0, "atoms_near": "B -1.44 -0.90 0.88; B 0.14 -1.49 1.37; B -1.62 0.83 1.25; B -1.26 2.29 0.22; Zr -2.52 0.42 -1.06; B 1.58 -1.13 -2.15; B 2.73 -1.07 -0.94; Zr -0.06 0.50 -3.06; B -1.17 2.32 -1.70; B -1.44 -1.49 -2.55; B -2.78 -1.81 0.20; B 0.66 -1.45 2.96; B 0.22 -2.08 -2.72; Zr 2.72 -1.51 1.52; B 0.89 -3.20 1.15; B -2.93 1.82 0.78"}, "moving_most_across_the_top": "the guest", "at_the_end": {"neighbours": {"B": {"count": 5, "shortest_Å": 1.99, "mean_Å": 2.04}, "Zr": {"count": 3, "shortest_Å": 2.68, "mean_Å": 2.79}}, "charge_e": null, "moment_μB": 0.0}, "jump_Å": 4.5, "neighbours_left_behind": 5, "other_atoms_that_moved_over_1_Å": [], "band": [[0.0, 0.0], [0.8, 0.37], [1.7, 1.17], [2.4, 0.89], [2.8, 0.83], [3.5, 1.0], [4.3, 0.25], [4.5, 0.07]], "other_bands'_tops_eV": ["1.17"], "moved_with_spin": false, "rise_in_the_cell's_pressure_from_start_to_top_GPa": -0.01, "estimated_change_at_a_relaxed_volume_eV": {"barrier": 0.0}}, "notes_on_the_results": {"doubts": ["At the end, the guest lies over 1 Å from its place in the hop of the host's own atom."]}}], "run_times": ["r²SCAN relaxations and elastic bands in our DFT code, for a hop into a vacancy, 4 runs (119 atoms): 21 to 36 s each on one H200.", "searches for lower electronic states, and single points in r²SCAN, PBEsol and RPBE, in our DFT code, 5 runs (119 to 120 atoms): 20 to 60 s each on one H200.", "a search for paths on the learned potential PET-MAD-S 1.6, 4 runs (119 atoms): 340 to 825 s each on 4 vCPUs (AMD EPYC, Intel Xeon).", "r²SCAN relaxations and elastic bands in our DFT code, for a hop into a vacancy, 4 runs (119 atoms): 26 to 41 s each on one H100.", "searches for lower electronic states, and single points in r²SCAN, PBEsol and RPBE, in our DFT code, 10 runs (119 to 120 atoms): 23 to 69 s each on one H100.", "r²SCAN relaxations in our DFT code, of a guest on the host's site, 4 runs (120 atoms): 100 to 145 s each on 8 vCPUs (AMD EPYC 9755).", "r²SCAN relaxation of an element's crystal in our DFT code, 2 runs (2 atoms): 7 to 12 s each on 8 vCPUs (AMD EPYC).", "PBEsol relaxation of an element's crystal in our DFT code, 2 runs (2 atoms): 6 to 8 s each on 8 vCPUs (AMD EPYC).", "RPBE relaxation of an element's crystal in our DFT code, 2 runs (2 atoms): 6 to 9 s each on 8 vCPUs (AMD EPYC)."]}